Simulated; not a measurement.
{"formula": "LaCuTeS", "space_group": "P2_1/c", "property": "surface energy and band edges", "of": {"face": "(0 1 1)", "termination": "Te, with La at 0.43 Å beneath it as cut"}, "method": {"name": "r²SCAN on a slab, with HSE06 for the band edges that are marked so", "program": "dft", "known_error": "In our tests on ten faces, ionisation energies were on average 0.4 eV off in HSE06 and 0.8 in r²SCAN, and up to 1.1 and 1.7 too low (MgO), and seven faces' affinities 0.3 and 0.4 eV off on average, and up to 0.9 and 1.2; the surface energy is untested."}, "notes": ["Those differ slightly, which adds to the error of any difference between the runs, and can by itself fail a check.", "The slab is bare and stoichiometric. A learned potential (PET-OMat) chose its cut and starting positions, from which r²SCAN relaxed it, with its middle held. A reconstruction may have been missed.", "The remaining notes are on the crystal's structure and ground state.", "r²SCAN puts Cu's and Ag's filled d levels too high, so such a compound's gap is typically 0.6 to 1.1 eV too narrow, and can close.", "With spin–orbit coupling a gap in r²SCAN is usually too narrow, so it needn't be nearer the real one than the gap without."], "values": {"surface_energy_J_per_m2": 0.58, "ionisation_energy_eV": 3.96, "electron_affinity_eV": 3.28, "ionisation_energy_hse06_eV": 4.31, "electron_affinity_hse06_eV": 3.25, "gap_at_face_eV": 0.68, "tensile_surface_stress_averaged_over_directions_N_per_m": 0.6, "outer_atoms_move_out_from_slab_middle_A": {"Te": 0.08}}, "structure": {"cell": {"a": 6.514, "b": 7.792, "c": 7.512, "beta": 94.69}, "sites": [["La", "4e", 0.1428, 0.0292, 0.2765], ["Cu", "4e", 0.4289, 0.6541, 0.4564], ["Te", "4e", 0.3805, 0.1088, 0.7228], ["S", "4e", 0.0948, 0.7277, 0.4999]], "relaxed_in": "r²SCAN", "starting_structure": "a measured one from the Crystallography Open Database", "slab": {"atoms": 48, "thickness_A": 16.2, "surface_cell": {"a": 6.51, "b": 10.82, "gamma": 93.3}}}, "ground_state": {"method": "r²SCAN", "program": "dft", "energy_above_hull_meV_per_atom": 0, "magnetic_order": "none"}, "notes_on_the_results": {"notes": ["The cut breaks 8.5 La–Te (3.26 to 3.63 Å), 5.7 La–S (2.92 to 3.04 Å) and 2.8 Cu–Te (2.65 Å) bonds per nm², besides 2.8 La–La (4.00 Å) contacts, for the two new faces together.", "The values leave out spin–orbit coupling, which takes the crystal's gap from 0.68 to 0.54 eV, and can move both band edges.", "Another cut of this face gives 0.57 J/m²."]}, "run_times": {"this_property": ["The learned potential PET-OMat, first guess at the structure, which DFT may not use (16 atoms): 11 s on 4 vCPUs (AMD EPYC).", "The learned potential PET-OMat, screening and relaxations of candidate slabs, 3 runs (at most 128 atoms): from 73 s (1 face) to 7.6 min (14 faces) on 16 vCPUs (AMD EPYC), summing to 10 min.", "r²SCAN relaxation in a fixed cell, 10 runs (cell with vacuum): from 36 s (32 atoms, 12 k-points, 5 steps) to 2.3 min (80 atoms, 9 k-points, 7 steps) on 16 vCPUs (AMD EPYC), summing to 9.4 min.", "r²SCAN single point, 16 runs: from 9 s (16 atoms, 100 k-points) to 66 s (80 atoms, 9 k-points, cell with vacuum) on 16 vCPUs (AMD EPYC), summing to 7.2 min.", "r²SCAN single point, 2 runs: 35 s (16 atoms, 72 k-points) and 41 s (32 atoms, 9 k-points, cell with vacuum) on 4 vCPUs (AMD EPYC).", "r²SCAN single point with band energies, 5 runs (cell with vacuum): from 58 s (48 atoms, 15 k-points, bands at 17 k-points) to 3.0 min (80 atoms, 9 k-points, bands at 14 k-points) on 16 vCPUs (AMD EPYC), summing to 8.3 min.", "r²SCAN single point with band energies, 2 runs (16 atoms, bands at 1 k-point): 26 s (48 k-points) and 26 s (54 k-points) on 4 vCPUs (AMD EPYC).", "HSE06 single point (16 atoms, 48 k-points): 30 s on 32 vCPUs (AMD EPYC).", "HSE06 single point (16 atoms, 48 k-points): 2.9 min on 32 vCPUs (AMD EPYC).", "HSE06 single point, 5 runs (cell with vacuum): from 76 s (32 atoms, 9 k-points) to 2.2 min (32 atoms, 6 k-points) on 16 vCPUs (AMD EPYC), summing to 9.3 min.", "Together these used 14 vCPU-hours.", "These runs were for 5 cuts of its faces together."]}}